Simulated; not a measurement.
{"material": "amorphous Ge₅₀Se₃₁Te₁₉", "family": "selector and phase-change alloys", "design": {"base": "Ge", "second": "Se", "second_percent": 31, "third": "Te", "third_percent": 19, "fourth": null, "fourth_percent": 0}, "nominal_atomic_percent": {"Ge": 50.0, "Se": 31.0, "Te": 19.0}, "method": "A learned potential (a NEP) cooled 6 melts of about 100 atoms (starting temperature 1200 K) at 0.7 K/ps, under 0.3 GPa, and another, PET-MAD, annealed them. r²SCAN+rVV10 then relaxed each glass's atoms and volume at 0 K. The melts were cooled under a load, which was chosen to bring six trial glasses near their measured densities. So fast a quench leaves more disorder than a real glass has, and the composition may really crystallise or unmix. VASP then calculated the cells in r²SCAN+rVV10 at one k-point, without spin. A cell counts as relaxed if no force is over 0.15 eV/Å. A learned potential proposes how the ions follow a strain or a field, and directions in which it slides are pinned. That can leave one cell's modulus a fifth too high. The moduli are Voigt's averages, an upper bound. Neighbours are counted within 0.4 Å of the sum of their covalent radii but not across four-membered rings, and their means are over the atoms. The mean bond length averages each kind of bond's median. The formation energy is from the elements' crystals and molecules, whose runs had their own cutoff and k-meshes, with no correction. The electrons' responses are plain r²SCAN's. The spectrum is of independent electrons on a finer mesh, with the empty bands raised by HSE06's shift. Tauc's line is fitted where α is 100,000 to 400,000 per cm. The index is at 1550 nm, from that spectrum alone. The index leaves out the defects' absorption, below the Tauc gap or under 0.25 eV in r²SCAN. A nearly gapless cell's index can be a fifth from the others'.", "check_against_measurements": {"summary": "Against measurements on chalcogenide films and glasses, this method's mean error, and its root-mean-square error in a change, were: density 3% low and 4% (32 cases, and 1 with no value); Young's modulus 14% low and 20% (32 cases); index 7% high and 11% (18 cases); dielectric constant κ 4% high and 24% (8 cases, and 2 with no value); Tauc gap 22% low and 29% (27 cases). Over amorphous materials of all sorts, they were 1% high and 2% for 50 bond lengths, and 1% high and 13% for 53 coordination numbers. Between like materials the Tauc gap did no better than predicting no change. There were too few cases to judge dielectric constant κ. No formation energy or thermal conductivity was compared.", "properties": {"density": {"bar": "met", "least_change_taken_as_resolved": "10%"}, "Young's modulus": {"bar": "missed, with an error in a change of 20%, against a bar of 13% and 44% for predicting no change", "least_change_taken_as_resolved": "22%"}, "refractive index": {"bar": "missed, with an error in a change of 11%, against a bar of 3.5% and 22% for predicting no change", "least_change_taken_as_resolved": "13%"}, "mean bond length": {"bar": "missed, with an error in a change of 2.7% among films, against a bar of 2% and 22% for predicting no change", "least_change_taken_as_resolved": "4%"}, "mean coordination number": {"bar": "missed, with an error in a change of 13% (15% among films), against a bar of 10% and 69% for predicting no change", "least_change_taken_as_resolved": "17%"}}, "failed": {"Tauc gap, between like materials": "an error in a change of 29%, against a bar of 9% and 24% for predicting no change"}}, "remarks": ["Tauc's line is fitted to the cells' mean r²SCAN spectrum of independent electrons, raised by that much, where α is 100,000 to 400,000 cm⁻¹."], "density_g_per_cm3": {"mean": 5.091, "standard_error": 0.021, "cells": 6}, "youngs_modulus_gpa": {"mean": 30.929, "standard_error": 0.637, "cells": 6}, "refractive_index": {"mean": 4.156, "standard_error": 0.086, "cells": 4}, "static_dielectric_constant": {"mean": 27.159, "standard_error": 1.752, "cells": 3}, "tauc_gap_ev": {"mean": 0.619, "standard_error": 0.062, "cells": 4}, "mean_coordination": {"mean": 3.007, "standard_error": 0.013, "cells": 6}, "mean_bond_length_angstrom": {"mean": 2.585, "standard_error": 0.011, "cells": 6}, "formation_energy_ev_per_atom": {"mean": -0.046, "standard_error": 0.003, "cells": 6}, "reuss_lower_bound_on_youngs_modulus_gpa": 29.203, "neighbours": {"Ge": {"Ge": {"number": 1.0, "median_distance_angstrom": 2.555}, "Se": {"number": 1.54, "median_distance_angstrom": 2.505}, "Te": {"number": 0.967, "median_distance_angstrom": 2.728}}, "Se": {"Ge": {"number": 2.484, "median_distance_angstrom": 2.505}}, "Te": {"Ge": {"number": 2.544, "median_distance_angstrom": 2.728}}}, "spectrum": {"note": "Near and below the gap it includes the defect states that so fast a quench leaves.", "photon_energy_ev": [0.1, 0.6, 1.1, 1.6, 2.1, 2.6, 3.1, 3.6], "epsilon_2": [0.0, 3.731, 5.363, 8.577, 10.586, 12.618, 13.722, 14.495]}, "notes_on_the_results": {"remarks": ["Cell 3 gave no response to a field. Its gap in r²SCAN is under 0.25 eV, which is too narrow for a finite field.", "HSE06's highest filled and lowest empty levels at Γ, which may be a defect's, lie 0.76, 0.91, 0.53, 0.96 eV apart in the cells. It puts the six levels on each side of the gap 0.31 eV further apart, on average, than r²SCAN does.", "The cells' own indices are 4.249, 4.358, 4.143, 3.976, and those cells' mean density is 5.099 g/cm³.", "These cells' mean spectrum absorbs at the index's wavelength (α is about 50,000 cm⁻¹), so that figure is the real part."]}, "run_times": ["melt and quench on a learned NEP in LAMMPS, and an anneal on PET-MAD-S 1.6, 6 runs (100 atoms): 806 to 1,210 s each on 4 vCPUs (AMD EPYC, Intel Xeon).", "r²SCAN+rVV10 relaxation in VASP, 6 runs (100 atoms): 446 to 2,370 s each on 16 vCPUs (AMD EPYC, Intel Xeon).", "r²SCAN response to a field in VASP, 3 runs (100 atoms): 1,545 to 2,605 s each on 16 vCPUs (AMD EPYC).", "r²SCAN+rVV10 force constants in VASP, 3 runs (100 atoms): 619 to 684 s each on 16 vCPUs (AMD EPYC, Intel Xeon).", "r²SCAN+rVV10 elastic constants in VASP, 6 runs (100 atoms): 684 to 1,253 s each on 16 vCPUs (AMD EPYC, Intel Xeon).", "HSE06 levels in VASP, 4 runs (100 atoms): 108 to 188 s each on 16 vCPUs (AMD EPYC, Intel Xeon).", "r²SCAN optical spectrum in VASP, 4 runs (100 atoms): 283 to 573 s each on 16 vCPUs (AMD EPYC, Intel Xeon).", "r²SCAN response to a field in VASP, with no result: 106 s on 16 vCPUs (AMD EPYC)."]}